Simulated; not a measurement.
{"formula": "Cs2PtICl3", "space_group": "Amm2", "property": "Bader charges", "method": {"name": "r²SCAN+rVV10, with Bader's analysis of the density", "program": "our DFT code", "known_error": "In our tests on over 100 crystals, our DFT code's and VASP's mean charges of an element differed by 0.01 e in the median, and by about 0.3 e at most, in perchlorates, where our DFT code's match a calculation with all the electrons."}, "notes": ["A Bader charge is not an oxidation state: in a salt it's usually smaller, and in an alloy it also counts how the atoms share the space.", "Our own script averages the atoms' charges, and gives any maximum of the density on a bond between two like atoms of a non-metal or metalloid to those atoms.", "The values leave out spin–orbit coupling.", "The remaining notes are on the crystal's structure and ground state.", "In our tests on compounds of Rh, Ir, Pd, Pt or Au with oxygen or a halogen, the gap in r²SCAN+rVV10 was typically 30 to 50% narrower than HSE06's, which may itself be too wide.", "With spin–orbit coupling a gap in r²SCAN+rVV10 is usually too narrow, so it needn't be nearer the real one than the gap without."], "values": {"mean_charges_e": {"Cs": 0.86, "Pt": 0.4, "I": -0.34, "Cl": -0.59}, "mean_basin_volumes_Å3": {"Cs": 37.7, "Pt": 28.1, "I": 49.0, "Cl": 31.2}}, "structure": {"cell": {"a": 4.803, "b": 11.236, "c": 9.769}, "sites": [["Cs", "4d", 0, 0.2265, 0], ["Pt", "2b", 0.5, 0, 0.258], ["I", "2b", 0.5, 0, 0.5238], ["Cl", "2b", 0.5, 0, 0.0167], ["Cl", "4e", 0.5, 0.2059, 0.255]], "relaxed_in": "r²SCAN+rVV10", "starting_structure": "a calculated one, made by putting other elements into a structure from the Materials Project or the Crystallography Open Database and relaxing it with the learned potential PET-OMat"}, "ground_state": {"method": "r²SCAN+rVV10", "program": "our DFT code", "energy_above_hull_meV_per_atom": 56, "magnetic_order": "none"}, "notes_on_the_results": {"notes": ["The basins leave out 7% of the cell, where the density is under 0.001 electrons per bohr³."]}, "run_times": {"this_property": ["Our DFT code, r²SCAN+rVV10 single point with Bader charges (7 atoms, 144 k-points): 36 s on 4 vCPUs (Intel Xeon)."]}}